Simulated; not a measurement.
{"formula": "Cs2Y2USe6", "space_group": "C2/m", "property": "effective masses", "method": {"name": "r²SCAN+rVV10 without spin–orbit coupling or phonons, as the bare bands' conductivity masses, averaged over each edge's carriers at 300 K", "program": "The DFT code and BoltzTraP2 26.3.1"}, "notes": ["A carrier's mass is the harmonic mean over directions.", "The distance to the next band is the least at one k-point, among the states within 0.1 eV of the edge.", "The masses are averaged over magnetic domains.", "The moments are held in their order, which a real crystal may have lost at 300 K. Another order, even of nearly the same energy, can halve or double a heavy mass.", "Values are capped at 50 mₑ. A heavier mass is only rough, and the interpolation's noise can make it far too light.", "In reality an actinide's 5f bands are much changed by spin–orbit coupling and by correlation, which are left out, so the figures for any edge that is made of them are only a rough guide.", "The remaining notes are on the crystal's structure and ground state.", "A partly filled 5f shell has several states in r²SCAN, and a calculation can end in one that is up to 0.1 eV per atom above the lowest, with another gap and another ranking of the magnetic orders.", "The ground state's moments on uranium are the spins alone, without the orbital moments that spin–orbit coupling brings. The real moments on uranium, and their order, may be quite different, or they may vanish.", "r²SCAN puts the filled 5f levels of uranium too high and the empty ones too low, so the real gap may be much wider than r²SCAN's.", "r²SCAN+rVV10 can choose the wrong magnetic order, or give one to a crystal that really has none."], "caution": "Some of these results are doubtful; see the notes after them.", "structure": {"cell": {"a": 7.19, "b": 12.467, "c": 8.833, "beta": 105.95}, "sites": [["Cs", "4g", 0, 0.1677, 0], ["Y", "4h", 0, 0.3332, 0.5], ["U", "2c", 0, 0, 0.5], ["Se", "4i", 0.2685, 0, 0.3154], ["Se", "8j", 0.2279, 0.165, 0.685]], "relaxed_in": "r²SCAN+rVV10", "starting_structure": "a calculated one from the Alexandria database"}, "values": {"electron_mass_mₑ": 7.8, "electron_masses_by_direction_mₑ": {"along a": 4.5, "along b": 6.3, "normal to the ab plane": "over 50"}, "electron_density_of_states_mass_mₑ": 8.5, "effective_density_of_conduction_states_at_300_K_per_cm3": 6.2e+20, "distance_to_the_next_conduction_band_of_its_spin_eV": 0.01, "hole_mass_mₑ": 9.5, "hole_masses_by_direction_mₑ": {"along b": 4.4, "along a": 11, "normal to the ab plane": "over 50"}, "hole_density_of_states_mass_mₑ": 8.3, "effective_density_of_valence_states_at_300_K_per_cm3": 6e+20, "distance_to_the_next_valence_band_of_its_spin_eV": 0.02}, "ground_state": {"method": "r²SCAN+rVV10", "program": "dft", "energy_above_hull_meV_per_atom": 0, "magnetic_order": "antiferromagnetic", "kind_of_order_is_decided_in_this_method": false}, "notes_on_the_results": {"notes": ["Electrons: 4.46 mₑ along a, 6.34 along b and 380 normal to the ab plane, with a harmonic mean of 7.80. Their density-of-states mass, with all bands and valleys, is 8.53 mₑ. At the edge's own wavevector, the next band of its spin lies 0.05 eV higher. Among the states within 0.1 eV of the edge, that vertical distance falls to about 0.01 eV.", "Holes: 4.43 mₑ along b, 11.3 along a and 560 normal to the ab plane, with a harmonic mean of 9.49. Their density-of-states mass, with all bands and valleys, is 8.34 mₑ. At the edge's own wavevector, the next band of its spin lies 0.13 eV lower. Among the states within 0.1 eV of the edge, that vertical distance falls to about 0.02 eV.", "HSE06 puts a band edge in another valley, so the masses may differ from these.", "The gap of these bands, 0.84 eV, is well under HSE06's, 2.53, so their edges may be other states than the real ones, or have other shapes.", "The magnetic cell is twice as large as the crystal's primitive cell. That folds the bands, so the next band can be the same one, brought from another wavevector.", "The remaining notes are on the crystal's structure and ground state.", "The magnetic order is undecided, since the lowest states are too close to rank with confidence. The spins lie 7.2 Å or more apart and hardly couple, so they would be paramagnetic at all but the lowest temperatures.", "The gap depends on the order: in r²SCAN+rVV10 and on the same k-points, another state, with a net moment of 2.0 μB per formula unit, has a gap that is 0.07 eV narrower."], "on_the_method": {"known_error": "We have no test on magnets or on bands as narrow as its electrons' and holes', whose masses depend strongly on the functional, and whose real carriers often hop as small polarons."}}, "run_times": {"this_property": ["r²SCAN+rVV10 single point with band energies, 5 runs (22 atoms, 48 k-points, spin-polarised): from 43 s (bands at 1 k-point) to 3.6 min (bands at 320 k-points) on 16 vCPUs (AMD EPYC), summing to 11 min.", "BoltzTraP2, band interpolation and Boltzmann transport (22 atoms, 8 bands, 294 irreducible k-points): 2 s on 4 vCPUs (AMD EPYC).", "Together these used 2.8 vCPU-hours."]}}